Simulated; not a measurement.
{"formula": "CaFe4As12", "space_group": "Im-3", "property": "altermagnetism and spin splitting", "method": {"name": "r²SCAN", "program": "dft", "known_error": "Its classing of a given order agreed with a second analysis for all 137 antiferromagnets in our tests, so it is as sure as the calculated order and structure."}, "notes": ["In the calculated order, spins are opposed in all of the Fe–Fe pairs at 4.16 Å and in none at 5.88 Å. The real crystal's pattern can be another.", "The remaining notes are on the crystal's structure and ground state.", "r²SCAN puts the magnetic metals Cr, Fe and Co too low in energy beside many of their compounds, so one that has been made can seem unstable, most of all where that element is among its competing phases.", "r²SCAN can give a metal moments that are too large, or that the real one lacks, and can choose the wrong order."], "structure": {"cell": {"a": 8.314}, "sites": [["Ca", "2a", 0, 0, 0], ["Fe", "8c", 0.25, 0.25, 0.25], ["As", "24g", 0, 0.1531, 0.3439]], "relaxed_in": "r²SCAN", "starting_structure": "a calculated one from the Alexandria database"}, "values": {"is_altermagnet": false, "largest_spin_moment_within_a_sphere_μB": 0.89, "best_other_order_less_best_altermagnet_meV_per_magnetic_atom": -15}, "ground_state": {"method": "r²SCAN", "program": "dft", "energy_above_hull_meV_per_atom": 3, "magnetic_order": "antiferromagnetic"}, "notes_on_the_results": {"notes": ["It isn't an altermagnet, since a translation takes one spin's atoms to the other's, which makes the two spins' bands the same at every k-point. Of the orders that were searched, the best altermagnet lies 15 meV per Fe higher. That compares the best order of each sort on the structure and k-points of the search's rougher runs, and so leaves out what each gains by relaxing."]}}